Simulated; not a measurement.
{"formula": "HfPt5Zn2", "space_group": "I4/mmm", "property": "electric field gradients and quadrupole couplings", "method": {"name": "r²SCAN", "program": "dft", "known_error": "These runs use's own PAW data, which differ from the ground state's."}, "notes": ["The gradients are for atoms at rest. Vzz is the tensor's principal value of largest size. A coupling is the size of eQVzz/h, for the isotope's tabulated quadrupole moment Q (Stone, IAEA, INDC(NDS)-0833, 2021). A site's number counts its element's sites in the structure's order.", "Spin–orbit coupling is left out, which can move the gradients at and beside Hf and Pt. In our tests it moved some heavy elements' by next to nothing, and Bi's in Bi₂Se₃ by over half."], "caution": "Some of these results are doubtful; see the notes after them.", "structure": {"cell": {"a": 4.027, "c": 14.951}, "sites": [["Hf", "2a", 0, 0, 0], ["Pt", "2b", 0, 0, 0.5], ["Pt", "8g", 0, 0.5, 0.1337], ["Zn", "4e", 0, 0, 0.2534]], "relaxed_in": "r²SCAN", "starting_structure": "a calculated one, made by putting other elements into a structure from the Materials Project or the Crystallography Open Database and relaxing it with the learned potential PET-OMat"}, "values": {"sites": {"Hf": {"Vzz_1e21_V_per_m2": -6.65, "asymmetry": 0.0, "isotope": "177Hf", "quadrupole_coupling_size_MHz": 542, "highest_NQR_line_MHz": 116}, "Pt1": {"Vzz_1e21_V_per_m2": -19.4, "asymmetry": 0.0, "Vzz_axis": "along c"}, "Pt2": {"Vzz_1e21_V_per_m2": 11.8, "asymmetry": 0.82, "Vzz_axis": "along c"}, "Zn": {"Vzz_1e21_V_per_m2": -1.77, "asymmetry": 0.0, "isotope": "67Zn", "quadrupole_coupling_size_MHz": 5.21, "highest_NQR_line_MHz": 1.56}}}, "ground_state": {"method": "r²SCAN", "program": "dft", "energy_above_hull_meV_per_atom": 32, "magnetic_order": "none"}, "notes_on_the_results": {"notes": ["By Löwdin's projections in the DFT code, Pt1's d orbitals hold 9.03 electrons, and dxy + dx²−y² − (dxz + dyz)/2 − dz² is −0.06, with z along the axis of Vzz; Pt2's d orbitals hold 9.14 electrons, and dxy + dx²−y² − (dxz + dyz)/2 − dz² is −0.03, with z along the axis of Vzz. These counts move charge from anions to cations, so they compare only between sites with like neighbours, and to about 0.03 electron. A positive imbalance makes Vzz more positive, but uneven p orbitals, which aren't counted, often outweigh it.", "The gradient at Pt1 and Pt2 is what is left of large parts that cancel.", "At Hf and Zn, a coarser mesh of k-points may change the gradient by up to a quarter, or by 0.04 × 10²¹ V/m² where it is small.", "We haven't compared a gradient at Pt1 and Pt2 with measurement, so the known error doesn't cover it.", "Where the asymmetry is near 1, Vzz's sign and axis say little."]}, "run_times": {"this_property": ["r²SCAN single point with electric field gradients (8 atoms, 3,200 k-points): 38 s on 4 vCPUs (Intel Xeon).", "r²SCAN single point with electric field gradients on a coarser k-mesh as a check (8 atoms, 1,728 k-points): 54 s on 4 vCPUs (Intel Xeon).", "r²SCAN single point (8 atoms, 800 k-points): 29 s on 4 vCPUs (AMD EPYC).", "Together these used 8.1 vCPU-minutes."]}}